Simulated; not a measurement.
{"material": "amorphous Ta₀.₉Hf₀.₁O₂.₄₅ on GaN", "family": "amorphous insulators on GaN and silicon carbide", "design": {"channel": "GaN", "host": "Ta", "guest": "Hf", "share": 0.1, "nitrogen": 0}, "what": "one periodic stack of amorphous Ta₀.₉Hf₀.₁O₂.₄₅ and GaN(0001), with two interfaces", "formula": "Ga120Hf3Ta26H18N120O80", "method": "Quenched from the melt with the learned potential PET-MAD, and partly relaxed in r²SCAN with the channel's inner planes held. The barriers use this stack's line-up, HSE06 edges for the channel, and dielectric-dependent PBE0 edges for the vibrating glass. The channel is two mirrored halves, whose backs are capped with hydrogen and face each other across a gap.", "check_against_measurements": {"summary": "Barriers for holes were compared with 18 photoemission values from three groups, mostly of simple oxides on GaN. A change of insulator within one group's values was 0.63 eV off, against 1.03 eV for predicting no change, but among the metal oxides alone it was hardly better than predicting no change. Barriers for electrons failed the same check (1.6 eV off, no better than no change), and oxynitrides, the interface's own dipole and the other properties are unchecked.", "properties": {"barrier for holes": {"bar": "missed, with an error in a change of 0.63 eV, where 0.5 was allowed and predicting no change gives 1.03", "least_change_taken_as_resolved": "0.65 eV"}}, "failed": {"barrier for electrons": "an error in a change of 1.63 eV, against a bar of 0.50 and 1.60 for predicting no change"}}, "known_limit": "Against 12 measured cases on GaN and SiC, ten of this method's conduction edges were within about 0.8 eV, as often high as low. MgO's was about 3 eV too low, and that of an oxide of Al and Ti 1.5 eV too high. So a change in the barrier for electrons between insulators was no better than predicting none.", "caveats": ["By our own rule, a cell is partly crystallised if its cations' strongest Bragg peak is over half a perfect crystal's. Glassy ones have 0.15 to 0.4 of it, and some lie between.", "The hybrid's gaps of these glasses can miss those of real films by about 2 eV either way. Silica's is 9.9 eV against a measured 8.9 (Afanas'ev and Stesmans, 2000), and MgO's barriers on GaN are 2.3 eV for holes and 0.1 for electrons, against a measured 1.2 and 2.8 (Supardan and colleagues, 2019)."], "against_photoemission": "This very pair wasn't compared. In the check's Ta₂O₅ on GaN, the insulator's conduction edge over the channel's valence edge is 0.78 eV above one group's measured value, and the barrier for holes is 0.44 eV above one group's measured value. This design may miss by another amount.", "quench_ps": 13.8, "partly_crystallised": false, "strongest_bragg_peak_of_the_cations": 0.308, "barriers_ev": {"electrons": 0.866, "holes": 1.605}, "r2scan_gap_at_one_k_point_ev": 2.431, "largest_force_left_ev_angstrom": 0.079, "structure_from_learned_potential": {"lattice_angstrom": [[9.567, 5.524, 0.0], [-9.567, 5.524, 0.0], [0.0, 0.0, 46.982]], "sites_fractional": [["Ga", 0.0056, 0.5057, 0.5958], ["Ga", 0.1717, 0.8359, 0.5968], ["Ga", 0.0012, 0.9997, 0.5972], ["Ga", 0.164, 0.3367, 0.6003], ["Ga", 0.3326, 0.6672, 0.5984], ["Ga", 0.3326, 0.1667, 0.5971], ["Ga", 0.4969, 0.5012, 0.5953], ["Ga", 0.6703, 0.8329, 0.5968], ["Ga", 0.504, 0.003, 0.5952], ["Ga", 0.6748, 0.3374, 0.5992], ["Ga", 0.8351, 0.6651, 0.5964], ["Ga", 0.8335, 0.1679, 0.5944], ["N", 0.1709, 0.671, 0.5823], ["N", 0.336, 0.0024, 0.5824], ["N", 0.1665, 0.1708, 0.5848], ["N", 0.3288, 0.4993, 0.5837], ["N", 0.503, 0.8331, 0.5844], ["N", 0.5037, 0.3347, 0.5852], ["N", 0.6689, 0.6668, 0.5828], ["N", 0.8341, 0.9992, 0.5825], ["N", 0.6682, 0.1709, 0.5828], ["N", 0.8362, 0.5017, 0.5829], ["N", 0.0021, 0.8329, 0.5842], ["N", 0.0008, 0.3358, 0.5835], ["Ga", 0.1675, 0.6675, 0.5417], ["Ga", 0.3333, 0.0001, 0.5416], ["Ga", 0.1666, 0.168, 0.5427], ["Ga", 0.3315, 0.4996, 0.5423], ["Ga", 0.5001, 0.8326, 0.5423], ["Ga", 0.5011, 0.3331, 0.5427], ["Ga", 0.6673, 0.667, 0.5416], ["Ga", 0.8333, 0.9993, 0.5416], ["Ga", 0.6668, 0.1679, 0.5416], ["Ga", 0.8334, 0.4998, 0.5418], ["Ga", 0.0005, 0.8332, 0.5422], ["Ga", 0.0011, 0.3342, 0.542], ["N", 0.0, 0.5, 0.5283], ["N", 0.1667, 0.8333, 0.5283], ["N", 0.0, 0.0, 0.5283], ["N", 0.1667, 0.3333, 0.5283], ["N", 0.3333, 0.6667, 0.5283], ["N", 0.3333, 0.1667, 0.5283], ["N", 0.5, 0.5, 0.5283], ["N", 0.6667, 0.8333, 0.5283], ["N", 0.5, 0.0, 0.5283], ["N", 0.6667, 0.3333, 0.5283], ["N", 0.8333, 0.6667, 0.5283], ["N", 0.8333, 0.1667, 0.5283], ["Ga", 0.0, 0.5, 0.4866], ["Ga", 0.1667, 0.8333, 0.4866], ["Ga", 0.0, 0.0, 0.4866], ["Ga", 0.1667, 0.3333, 0.4866], ["Ga", 0.3333, 0.6667, 0.4866], ["Ga", 0.3333, 0.1667, 0.4866], ["Ga", 0.5, 0.5, 0.4866], ["Ga", 0.6667, 0.8333, 0.4866], ["Ga", 0.5, 0.0, 0.4866], ["Ga", 0.6667, 0.3333, 0.4866], ["Ga", 0.8333, 0.6667, 0.4866], ["Ga", 0.8333, 0.1667, 0.4866], ["N", 0.1667, 0.6667, 0.473], ["N", 0.3333, 1.0, 0.473], ["N", 0.1667, 0.1667, 0.473], ["N", 0.3333, 0.5, 0.473], ["N", 0.5, 0.8333, 0.473], ["N", 0.5, 0.3333, 0.473], ["N", 0.6667, 0.6667, 0.473], ["N", 0.8333, 1.0, 0.473], ["N", 0.6667, 0.1667, 0.473], ["N", 0.8333, 0.5, 0.473], ["N", 0.0, 0.8333, 0.473], ["N", 1.0, 0.3333, 0.473], ["Ga", 0.1667, 0.6667, 0.4314], ["Ga", 0.3333, 1.0, 0.4314], ["Ga", 0.1667, 0.1667, 0.4314], ["Ga", 0.3333, 0.5, 0.4314], ["Ga", 0.5, 0.8333, 0.4314], ["Ga", 0.5, 0.3333, 0.4314], ["Ga", 0.6667, 0.6667, 0.4314], ["Ga", 0.8333, 1.0, 0.4314], ["Ga", 0.6667, 0.1667, 0.4314], ["Ga", 0.8333, 0.5, 0.4314], ["Ga", 0.0, 0.8333, 0.4314], ["Ga", 1.0, 0.3333, 0.4314], ["N", 0.0, 0.5, 0.4177], ["N", 0.1667, 0.8333, 0.4177], ["N", 0.0, 0.0, 0.4177], ["N", 0.1667, 0.3333, 0.4177], ["N", 0.3333, 0.6667, 0.4177], ["N", 0.3333, 0.1667, 0.4177], ["N", 0.5, 0.5, 0.4177], ["N", 0.6667, 0.8333, 0.4177], ["N", 0.5, 0.0, 0.4177], ["N", 0.6667, 0.3333, 0.4177], ["N", 0.8333, 0.6667, 0.4177], ["N", 0.8333, 0.1667, 0.4177], ["Ga", 0.0, 0.5, 0.3761], ["Ga", 0.1667, 0.8333, 0.3761], ["Ga", 0.0, 0.0, 0.3761], ["Ga", 0.1667, 0.3333, 0.3761], ["Ga", 0.3333, 0.6667, 0.3761], ["Ga", 0.3333, 0.1667, 0.3761], ["Ga", 0.5, 0.5, 0.3761], ["Ga", 0.6667, 0.8333, 0.3761], ["Ga", 0.5, 0.0, 0.3761], ["Ga", 0.6667, 0.3333, 0.3761], ["Ga", 0.8333, 0.6667, 0.3761], ["Ga", 0.8333, 0.1667, 0.3761], ["N", 0.1667, 0.6667, 0.3625], ["N", 0.3333, 1.0, 0.3625], ["N", 0.1667, 0.1667, 0.3625], ["N", 0.3333, 0.5, 0.3625], ["N", 0.5, 0.8333, 0.3625], ["N", 0.5, 0.3333, 0.3625], ["N", 0.6667, 0.6667, 0.3625], ["N", 0.8333, 1.0, 0.3625], ["N", 0.6667, 0.1667, 0.3625], ["N", 0.8333, 0.5, 0.3625], ["N", 0.0, 0.8333, 0.3625], ["N", 1.0, 0.3333, 0.3625], ["H", 0.3333, 1.0, 0.3407], ["H", 0.1667, 0.1667, 0.3407], ["H", 0.3333, 0.5, 0.3407], ["H", 0.5, 0.8333, 0.3407], ["H", 0.6667, 0.6667, 0.3407], ["H", 0.6667, 0.1667, 0.3407], ["H", 0.8333, 0.5, 0.3407], ["H", 0.0, 0.8333, 0.3407], ["H", 1.0, 0.3333, 0.3407], ["Ga", 0.0029, 0.5079, 0.0004], ["Ga", 0.1707, 0.839, 0.0007], ["Ga", 0.0011, 0.002, 0.0012], ["Ga", 0.166, 0.3355, 0.999], ["Ga", 0.3358, 0.6746, 0.9979], ["Ga", 0.3347, 0.1714, 0.003], ["Ga", 0.5005, 0.504, 0.001], ["Ga", 0.6669, 0.8391, 0.9983], ["Ga", 0.5005, 0.0037, 0.9993], ["Ga", 0.6682, 0.335, 0.0024], ["Ga", 0.8361, 0.6719, 0.0012], ["Ga", 0.8358, 0.1699, 0.9993], ["N", 0.1712, 0.6723, 0.0141], ["N", 0.3364, 0.0041, 0.0147], ["N", 0.1669, 0.1704, 0.0144], ["N", 0.3326, 0.5048, 0.0119], ["N", 0.4999, 0.8373, 0.0134], ["N", 0.502, 0.3383, 0.0149], ["N", 0.6678, 0.673, 0.0135], ["N", 0.8334, 0.0022, 0.0137], ["N", 0.6685, 0.1677, 0.0132], ["N", 0.8354, 0.5041, 0.0145], ["N", 0.0027, 0.8365, 0.0138], ["N", 0.0008, 0.339, 0.0132], ["Ga", 0.168, 0.6675, 0.0551], ["Ga", 0.3341, 0.9999, 0.0556], ["Ga", 0.1664, 0.1673, 0.0555], ["Ga", 0.3327, 0.501, 0.0544], ["Ga", 0.4998, 0.8335, 0.0546], ["Ga", 0.5004, 0.3342, 0.0559], ["Ga", 0.6669, 0.6683, 0.055], ["Ga", 0.8326, 0.9998, 0.0549], ["Ga", 0.6669, 0.1659, 0.055], ["Ga", 0.8343, 0.5008, 0.0556], ["Ga", 0.0007, 0.8338, 0.0554], ["Ga", 0.0001, 0.334, 0.0547], ["N", 0.0, 0.5, 0.0689], ["N", 0.1667, 0.8333, 0.0689], ["N", 0.0, 0.0, 0.0689], ["N", 0.1667, 0.3333, 0.0689], ["N", 0.3333, 0.6667, 0.0689], ["N", 0.3333, 0.1667, 0.0689], ["N", 0.5, 0.5, 0.0689], ["N", 0.6667, 0.8333, 0.0689], ["N", 0.5, 0.0, 0.0689], ["N", 0.6667, 0.3333, 0.0689], ["N", 0.8333, 0.6667, 0.0689], ["N", 0.8333, 0.1667, 0.0689], ["Ga", 0.0, 0.5, 0.1106], ["Ga", 0.1667, 0.8333, 0.1106], ["Ga", 0.0, 0.0, 0.1106], ["Ga", 0.1667, 0.3333, 0.1106], ["Ga", 0.3333, 0.6667, 0.1106], ["Ga", 0.3333, 0.1667, 0.1106], ["Ga", 0.5, 0.5, 0.1106], ["Ga", 0.6667, 0.8333, 0.1106], ["Ga", 0.5, 0.0, 0.1106], ["Ga", 0.6667, 0.3333, 0.1106], ["Ga", 0.8333, 0.6667, 0.1106], ["Ga", 0.8333, 0.1667, 0.1106], ["N", 0.1667, 0.6667, 0.1242], ["N", 0.3333, 1.0, 0.1242], ["N", 0.1667, 0.1667, 0.1242], ["N", 0.3333, 0.5, 0.1242], ["N", 0.5, 0.8333, 0.1242], ["N", 0.5, 0.3333, 0.1242], ["N", 0.6667, 0.6667, 0.1242], ["N", 0.8333, 1.0, 0.1242], ["N", 0.6667, 0.1667, 0.1242], ["N", 0.8333, 0.5, 0.1242], ["N", 0.0, 0.8333, 0.1242], ["N", 1.0, 0.3333, 0.1242], ["Ga", 0.1667, 0.6667, 0.1658], ["Ga", 0.3333, 1.0, 0.1658], ["Ga", 0.1667, 0.1667, 0.1658], ["Ga", 0.3333, 0.5, 0.1658], ["Ga", 0.5, 0.8333, 0.1658], ["Ga", 0.5, 0.3333, 0.1658], ["Ga", 0.6667, 0.6667, 0.1658], ["Ga", 0.8333, 1.0, 0.1658], ["Ga", 0.6667, 0.1667, 0.1658], ["Ga", 0.8333, 0.5, 0.1658], ["Ga", 0.0, 0.8333, 0.1658], ["Ga", 1.0, 0.3333, 0.1658], ["N", 0.0, 0.5, 0.1795], ["N", 0.1667, 0.8333, 0.1795], ["N", 0.0, 0.0, 0.1795], ["N", 0.1667, 0.3333, 0.1795], ["N", 0.3333, 0.6667, 0.1795], ["N", 0.3333, 0.1667, 0.1795], ["N", 0.5, 0.5, 0.1795], ["N", 0.6667, 0.8333, 0.1795], ["N", 0.5, 0.0, 0.1795], ["N", 0.6667, 0.3333, 0.1795], ["N", 0.8333, 0.6667, 0.1795], ["N", 0.8333, 0.1667, 0.1795], ["Ga", 0.0, 0.5, 0.2211], ["Ga", 0.1667, 0.8333, 0.2211], ["Ga", 0.0, 0.0, 0.2211], ["Ga", 0.1667, 0.3333, 0.2211], ["Ga", 0.3333, 0.6667, 0.2211], ["Ga", 0.3333, 0.1667, 0.2211], ["Ga", 0.5, 0.5, 0.2211], ["Ga", 0.6667, 0.8333, 0.2211], ["Ga", 0.5, 0.0, 0.2211], ["Ga", 0.6667, 0.3333, 0.2211], ["Ga", 0.8333, 0.6667, 0.2211], ["Ga", 0.8333, 0.1667, 0.2211], ["N", 0.1667, 0.6667, 0.2347], ["N", 0.3333, 1.0, 0.2347], ["N", 0.1667, 0.1667, 0.2347], ["N", 0.3333, 0.5, 0.2347], ["N", 0.5, 0.8333, 0.2347], ["N", 0.5, 0.3333, 0.2347], ["N", 0.6667, 0.6667, 0.2347], ["N", 0.8333, 1.0, 0.2347], ["N", 0.6667, 0.1667, 0.2347], ["N", 0.8333, 0.5, 0.2347], ["N", 0.0, 0.8333, 0.2347], ["N", 1.0, 0.3333, 0.2347], ["H", 0.3333, 1.0, 0.2565], ["H", 0.1667, 0.1667, 0.2565], ["H", 0.3333, 0.5, 0.2565], ["H", 0.5, 0.8333, 0.2565], ["H", 0.6667, 0.6667, 0.2565], ["H", 0.6667, 0.1667, 0.2565], ["H", 0.8333, 0.5, 0.2565], ["H", 0.0, 0.8333, 0.2565], ["H", 1.0, 0.3333, 0.2565], ["O", 0.0238, 0.974, 0.8721], ["O", 0.0564, 0.7243, 0.908], ["Ta", 0.8203, 0.3018, 0.7643], ["O", 0.7814, 0.9071, 0.7427], ["O", 0.7007, 0.9573, 0.683], ["O", 0.1829, 0.0054, 0.9177], ["O", 0.3447, 0.1618, 0.9643], ["O", 0.213, 0.7329, 0.7386], ["O", 0.9721, 0.9819, 0.6357], ["O", 0.2874, 0.5546, 0.8619], ["O", 0.1938, 0.855, 0.9615], ["Ta", 0.48, 0.6211, 0.8684], ["O", 0.5034, 0.915, 0.736], ["O", 0.6618, 0.4744, 0.9073], ["Ta", 0.9961, 0.1491, 0.942], ["O", 0.0707, 0.7739, 0.8495], ["O", 0.2027, 0.8531, 0.6359], ["O", 0.3705, 0.465, 0.8131], ["O", 0.5095, 0.0223, 0.6346], ["Ta", 0.8385, 0.8218, 0.7703], ["O", 0.1256, 0.2299, 0.906], ["O", 0.142, 0.3511, 0.7209], ["Ta", 0.8503, 0.0239, 0.6556], ["O", 0.2361, 0.7916, 0.7983], ["O", 0.7538, 0.1564, 0.7945], ["O", 0.6948, 0.8219, 0.6375], ["Ta", 0.3559, 0.8428, 0.7625], ["O", 0.5882, 0.0174, 0.9015], ["O", 0.1995, 0.5589, 0.6905], ["Ta", 0.1627, 0.6908, 0.9373], ["O", 0.6267, 0.6659, 0.7801], ["Ta", 0.5102, 0.0744, 0.8742], ["Ta", 0.1203, 0.8503, 0.814], ["Ta", 0.1286, 0.8903, 0.8854], ["O", 0.3278, 0.861, 0.9176], ["O", 0.822, 0.6593, 0.9617], ["O", 0.5251, 0.7341, 0.8996], ["Ta", 0.9631, 0.1136, 0.8732], ["O", 0.1671, 0.5343, 0.9158], ["Ta", 0.1156, 0.3416, 0.679], ["O", 0.5158, 0.854, 0.791], ["Ta", 0.2244, 0.091, 0.7578], ["O", 0.3874, 0.2636, 0.8478], ["O", 0.4901, 0.0096, 0.9592], ["Ta", 0.3697, 0.0195, 0.6554], ["O", 0.9485, 0.7704, 0.7966], ["O", 0.8591, 0.1703, 0.9605], ["O", 0.0072, 0.4467, 0.7608], ["Hf", 0.513, 0.8586, 0.9331], ["O", 0.0347, 0.9659, 0.7587], ["O", 0.4527, 0.1789, 0.9073], ["O", 0.9958, 0.0067, 0.962], ["O", 0.7848, 0.1946, 0.7319], ["Ta", 0.2702, 0.2584, 0.8194], ["Ta", 0.4718, 0.6482, 0.7963], ["O", 0.5424, 0.7364, 0.8342], ["O", 0.6146, 0.2694, 0.8652], ["Ta", 0.3505, 0.0444, 0.9379], ["O", 0.5771, 0.4589, 0.6774], ["O", 0.3374, 0.7057, 0.9579], ["O", 0.2699, 0.1597, 0.7217], ["O", 0.0326, 0.5637, 0.9627], ["O", 0.4962, 0.5398, 0.6335], ["O", 0.6763, 0.3528, 0.9632], ["Ta", 0.4187, 0.3036, 0.6964], ["O", 0.3103, 0.6762, 0.6365], ["O", 0.8711, 0.0559, 0.9076], ["O", 0.7107, 0.701, 0.694], ["Ta", 0.6729, 0.5012, 0.9466], ["O", 0.0088, 0.3143, 0.8731], ["O", 0.8084, 0.0431, 0.8482], ["O", 0.5151, 0.418, 0.7295], ["O", 0.8129, 0.6717, 0.7454], ["Hf", 0.1766, 0.5293, 0.7361], ["O", 0.1123, 0.2131, 0.8384], ["O", 0.3206, 0.1367, 0.6355], ["O", 0.382, 0.4321, 0.8913], ["Ta", 0.8745, 0.466, 0.6634], ["O", 0.3121, 0.8648, 0.6824], ["Ta", 0.1927, 0.696, 0.663], ["O", 0.2061, 0.0481, 0.8098], ["O", 0.6404, 0.8524, 0.9604], ["O", 0.5535, 0.0098, 0.8406], ["O", 0.5186, 0.4995, 0.9617], ["O", 0.9405, 0.3549, 0.6772], ["Ta", 0.6833, 0.9895, 0.8158], ["O", 0.3109, 0.9786, 0.8679], ["O", 0.292, 0.3352, 0.6783], ["O", 0.594, 0.5368, 0.8592], ["Ta", 0.6984, 0.5502, 0.7168], ["O", 0.9871, 0.1434, 0.6823], ["O", 0.4557, 0.1618, 0.6846], ["Ta", 0.1827, 0.4157, 0.8911], ["O", 0.8202, 0.1383, 0.633], ["O", 0.2705, 0.2549, 0.7774], ["Hf", 0.6941, 0.9943, 0.7223], ["O", 0.7305, 0.3586, 0.6371], ["O", 0.3377, 0.0077, 0.7623], ["Ta", 0.5217, 0.3653, 0.8794], ["O", 0.7155, 0.3784, 0.7619], ["O", 0.1369, 0.3492, 0.6387], ["O", 0.1439, 0.305, 0.9606], ["O", 0.7871, 0.4639, 0.701], ["O", 0.34, 0.6251, 0.7657], ["O", 0.0134, 0.6509, 0.6782], ["Ta", 0.6566, 0.6425, 0.6543], ["O", 0.0238, 0.5473, 0.6341], ["O", 0.8013, 0.6336, 0.6366], ["O", 0.7931, 0.9156, 0.7998]]}, "structure_after_r2scan": {"lattice_angstrom": [[9.567, 5.524, 0.0], [-9.567, 5.524, 0.0], [0.0, 0.0, 46.982]], "sites_fractional": [["Ga", 0.0031, 0.5013, 0.5958], ["Ga", 0.1691, 0.8314, 0.5968], ["Ga", 0.9988, 0.9959, 0.5973], ["Ga", 0.1621, 0.3324, 0.6003], ["Ga", 0.3303, 0.6631, 0.5983], ["Ga", 0.3309, 0.1624, 0.5973], ["Ga", 0.4947, 0.4969, 0.5954], ["Ga", 0.668, 0.8282, 0.5969], ["Ga", 0.502, 0.9992, 0.5952], ["Ga", 0.6728, 0.3333, 0.5988], ["Ga", 0.8324, 0.6609, 0.5967], ["Ga", 0.8316, 0.1636, 0.5948], ["N", 0.1688, 0.6671, 0.5824], ["N", 0.3339, 0.9982, 0.5825], ["N", 0.1649, 0.1668, 0.5849], ["N", 0.327, 0.4957, 0.5838], ["N", 0.5011, 0.8293, 0.5845], ["N", 0.5018, 0.3307, 0.5852], ["N", 0.6668, 0.6629, 0.5829], ["N", 0.8319, 0.9952, 0.5826], ["N", 0.6667, 0.1669, 0.5829], ["N", 0.8345, 0.4985, 0.5829], ["N", 0.9999, 0.8292, 0.5843], ["N", 0.9987, 0.3316, 0.5836], ["Ga", 0.1673, 0.6672, 0.5417], ["Ga", 0.3331, 0.9997, 0.5416], ["Ga", 0.1664, 0.1675, 0.5428], ["Ga", 0.3313, 0.4992, 0.5423], ["Ga", 0.4999, 0.8322, 0.5423], ["Ga", 0.5008, 0.3326, 0.5427], ["Ga", 0.6671, 0.6666, 0.5416], ["Ga", 0.8331, 0.999, 0.5416], ["Ga", 0.6667, 0.1674, 0.5416], ["Ga", 0.8334, 0.4997, 0.5418], ["Ga", 0.0001, 0.8326, 0.5423], ["Ga", 0.0007, 0.3335, 0.5421], ["N", 0.0, 0.5, 0.5283], ["N", 0.1667, 0.8333, 0.5283], ["N", 0.0, 0.0, 0.5283], ["N", 0.1667, 0.3333, 0.5283], ["N", 0.3333, 0.6667, 0.5283], ["N", 0.3333, 0.1667, 0.5283], ["N", 0.5, 0.5, 0.5283], ["N", 0.6667, 0.8333, 0.5283], ["N", 0.5, 0.0, 0.5283], ["N", 0.6667, 0.3333, 0.5283], ["N", 0.8333, 0.6667, 0.5283], ["N", 0.8333, 0.1667, 0.5283], ["Ga", 0.0, 0.5, 0.4866], ["Ga", 0.1667, 0.8333, 0.4866], ["Ga", 0.0, 0.0, 0.4866], ["Ga", 0.1667, 0.3333, 0.4866], ["Ga", 0.3333, 0.6667, 0.4866], ["Ga", 0.3333, 0.1667, 0.4866], ["Ga", 0.5, 0.5, 0.4866], ["Ga", 0.6667, 0.8333, 0.4866], ["Ga", 0.5, 0.0, 0.4866], ["Ga", 0.6667, 0.3333, 0.4866], ["Ga", 0.8333, 0.6667, 0.4866], ["Ga", 0.8333, 0.1667, 0.4866], ["N", 0.1667, 0.6667, 0.473], ["N", 0.3333, 1.0, 0.473], ["N", 0.1667, 0.1667, 0.473], ["N", 0.3333, 0.5, 0.473], ["N", 0.5, 0.8333, 0.473], ["N", 0.5, 0.3333, 0.473], ["N", 0.6667, 0.6667, 0.473], ["N", 0.8333, 1.0, 0.473], ["N", 0.6667, 0.1667, 0.473], ["N", 0.8333, 0.5, 0.473], ["N", 0.0, 0.8333, 0.473], ["N", 1.0, 0.3333, 0.473], ["Ga", 0.1667, 0.6667, 0.4314], ["Ga", 0.3333, 1.0, 0.4314], ["Ga", 0.1667, 0.1667, 0.4314], ["Ga", 0.3333, 0.5, 0.4314], ["Ga", 0.5, 0.8333, 0.4314], ["Ga", 0.5, 0.3333, 0.4314], ["Ga", 0.6667, 0.6667, 0.4314], ["Ga", 0.8333, 1.0, 0.4314], ["Ga", 0.6667, 0.1667, 0.4314], ["Ga", 0.8333, 0.5, 0.4314], ["Ga", 0.0, 0.8333, 0.4314], ["Ga", 1.0, 0.3333, 0.4314], ["N", 0.0, 0.5, 0.4177], ["N", 0.1667, 0.8333, 0.4177], ["N", 0.0, 0.0, 0.4177], ["N", 0.1667, 0.3333, 0.4177], ["N", 0.3333, 0.6667, 0.4177], ["N", 0.3333, 0.1667, 0.4177], ["N", 0.5, 0.5, 0.4177], ["N", 0.6667, 0.8333, 0.4177], ["N", 0.5, 0.0, 0.4177], ["N", 0.6667, 0.3333, 0.4177], ["N", 0.8333, 0.6667, 0.4177], ["N", 0.8333, 0.1667, 0.4177], ["Ga", 0.0, 0.5, 0.3761], ["Ga", 0.1667, 0.8333, 0.3761], ["Ga", 0.0, 0.0, 0.3761], ["Ga", 0.1667, 0.3333, 0.3761], ["Ga", 0.3333, 0.6667, 0.3761], ["Ga", 0.3333, 0.1667, 0.3761], ["Ga", 0.5, 0.5, 0.3761], ["Ga", 0.6667, 0.8333, 0.3761], ["Ga", 0.5, 0.0, 0.3761], ["Ga", 0.6667, 0.3333, 0.3761], ["Ga", 0.8333, 0.6667, 0.3761], ["Ga", 0.8333, 0.1667, 0.3761], ["N", 0.1667, 0.6667, 0.3625], ["N", 0.3333, 1.0, 0.3625], ["N", 0.1667, 0.1667, 0.3625], ["N", 0.3333, 0.5, 0.3625], ["N", 0.5, 0.8333, 0.3625], ["N", 0.5, 0.3333, 0.3625], ["N", 0.6667, 0.6667, 0.3625], ["N", 0.8333, 1.0, 0.3625], ["N", 0.6667, 0.1667, 0.3625], ["N", 0.8333, 0.5, 0.3625], ["N", 0.0, 0.8333, 0.3625], ["N", 1.0, 0.3333, 0.3625], ["H", 0.3333, 1.0, 0.3407], ["H", 0.1667, 0.1667, 0.3407], ["H", 0.3333, 0.5, 0.3407], ["H", 0.5, 0.8333, 0.3407], ["H", 0.6667, 0.6667, 0.3407], ["H", 0.6667, 0.1667, 0.3407], ["H", 0.8333, 0.5, 0.3407], ["H", 0.0, 0.8333, 0.3407], ["H", 1.0, 0.3333, 0.3407], ["Ga", 0.0019, 0.5058, 0.0006], ["Ga", 0.1696, 0.8367, 0.0006], ["Ga", 1.0, 0.0009, 0.0012], ["Ga", 0.1647, 0.3334, 0.999], ["Ga", 0.3346, 0.6722, 0.9979], ["Ga", 0.3339, 0.1694, 0.0028], ["Ga", 0.4995, 0.5023, 0.0011], ["Ga", 0.6657, 0.837, 0.9983], ["Ga", 0.4995, 0.0017, 0.9991], ["Ga", 0.6675, 0.3337, 0.0024], ["Ga", 0.8345, 0.6699, 0.0008], ["Ga", 0.835, 0.1686, 0.9996], ["N", 0.1705, 0.6708, 0.014], ["N", 0.3354, 0.0021, 0.0145], ["N", 0.1663, 0.1688, 0.0143], ["N", 0.3317, 0.5029, 0.012], ["N", 0.4989, 0.8356, 0.0132], ["N", 0.5009, 0.3364, 0.0149], ["N", 0.6671, 0.6713, 0.0134], ["N", 0.8323, 0.0007, 0.0137], ["N", 0.6673, 0.1661, 0.0131], ["N", 0.8348, 0.503, 0.0144], ["N", 0.0016, 0.8348, 0.0135], ["N", 0.0002, 0.3376, 0.0133], ["Ga", 0.1679, 0.6674, 0.0551], ["Ga", 0.334, 0.9997, 0.0555], ["Ga", 0.1663, 0.1672, 0.0555], ["Ga", 0.3325, 0.5007, 0.0545], ["Ga", 0.4996, 0.8334, 0.0546], ["Ga", 0.5001, 0.334, 0.0559], ["Ga", 0.6669, 0.6681, 0.055], ["Ga", 0.8324, 0.9996, 0.055], ["Ga", 0.6666, 0.1656, 0.0551], ["Ga", 0.8342, 0.5008, 0.0556], ["Ga", 0.0004, 0.8335, 0.0553], ["Ga", 0.0, 0.3339, 0.0549], ["N", 0.0, 0.5, 0.0689], ["N", 0.1667, 0.8333, 0.0689], ["N", 0.0, 0.0, 0.0689], ["N", 0.1667, 0.3333, 0.0689], ["N", 0.3333, 0.6667, 0.0689], ["N", 0.3333, 0.1667, 0.0689], ["N", 0.5, 0.5, 0.0689], ["N", 0.6667, 0.8333, 0.0689], ["N", 0.5, 0.0, 0.0689], ["N", 0.6667, 0.3333, 0.0689], ["N", 0.8333, 0.6667, 0.0689], ["N", 0.8333, 0.1667, 0.0689], ["Ga", 0.0, 0.5, 0.1106], ["Ga", 0.1667, 0.8333, 0.1106], ["Ga", 0.0, 0.0, 0.1106], ["Ga", 0.1667, 0.3333, 0.1106], ["Ga", 0.3333, 0.6667, 0.1106], ["Ga", 0.3333, 0.1667, 0.1106], ["Ga", 0.5, 0.5, 0.1106], ["Ga", 0.6667, 0.8333, 0.1106], ["Ga", 0.5, 0.0, 0.1106], ["Ga", 0.6667, 0.3333, 0.1106], ["Ga", 0.8333, 0.6667, 0.1106], ["Ga", 0.8333, 0.1667, 0.1106], ["N", 0.1667, 0.6667, 0.1242], ["N", 0.3333, 1.0, 0.1242], ["N", 0.1667, 0.1667, 0.1242], ["N", 0.3333, 0.5, 0.1242], ["N", 0.5, 0.8333, 0.1242], ["N", 0.5, 0.3333, 0.1242], ["N", 0.6667, 0.6667, 0.1242], ["N", 0.8333, 1.0, 0.1242], ["N", 0.6667, 0.1667, 0.1242], ["N", 0.8333, 0.5, 0.1242], ["N", 0.0, 0.8333, 0.1242], ["N", 1.0, 0.3333, 0.1242], ["Ga", 0.1667, 0.6667, 0.1658], ["Ga", 0.3333, 1.0, 0.1658], ["Ga", 0.1667, 0.1667, 0.1658], ["Ga", 0.3333, 0.5, 0.1658], ["Ga", 0.5, 0.8333, 0.1658], ["Ga", 0.5, 0.3333, 0.1658], ["Ga", 0.6667, 0.6667, 0.1658], ["Ga", 0.8333, 1.0, 0.1658], ["Ga", 0.6667, 0.1667, 0.1658], ["Ga", 0.8333, 0.5, 0.1658], ["Ga", 0.0, 0.8333, 0.1658], ["Ga", 1.0, 0.3333, 0.1658], ["N", 0.0, 0.5, 0.1795], ["N", 0.1667, 0.8333, 0.1795], ["N", 0.0, 0.0, 0.1795], ["N", 0.1667, 0.3333, 0.1795], ["N", 0.3333, 0.6667, 0.1795], ["N", 0.3333, 0.1667, 0.1795], ["N", 0.5, 0.5, 0.1795], ["N", 0.6667, 0.8333, 0.1795], ["N", 0.5, 0.0, 0.1795], ["N", 0.6667, 0.3333, 0.1795], ["N", 0.8333, 0.6667, 0.1795], ["N", 0.8333, 0.1667, 0.1795], ["Ga", 0.0, 0.5, 0.2211], ["Ga", 0.1667, 0.8333, 0.2211], ["Ga", 0.0, 0.0, 0.2211], ["Ga", 0.1667, 0.3333, 0.2211], ["Ga", 0.3333, 0.6667, 0.2211], ["Ga", 0.3333, 0.1667, 0.2211], ["Ga", 0.5, 0.5, 0.2211], ["Ga", 0.6667, 0.8333, 0.2211], ["Ga", 0.5, 0.0, 0.2211], ["Ga", 0.6667, 0.3333, 0.2211], ["Ga", 0.8333, 0.6667, 0.2211], ["Ga", 0.8333, 0.1667, 0.2211], ["N", 0.1667, 0.6667, 0.2347], ["N", 0.3333, 1.0, 0.2347], ["N", 0.1667, 0.1667, 0.2347], ["N", 0.3333, 0.5, 0.2347], ["N", 0.5, 0.8333, 0.2347], ["N", 0.5, 0.3333, 0.2347], ["N", 0.6667, 0.6667, 0.2347], ["N", 0.8333, 1.0, 0.2347], ["N", 0.6667, 0.1667, 0.2347], ["N", 0.8333, 0.5, 0.2347], ["N", 0.0, 0.8333, 0.2347], ["N", 1.0, 0.3333, 0.2347], ["H", 0.3333, 1.0, 0.2565], ["H", 0.1667, 0.1667, 0.2565], ["H", 0.3333, 0.5, 0.2565], ["H", 0.5, 0.8333, 0.2565], ["H", 0.6667, 0.6667, 0.2565], ["H", 0.6667, 0.1667, 0.2565], ["H", 0.8333, 0.5, 0.2565], ["H", 0.0, 0.8333, 0.2565], ["H", 1.0, 0.3333, 0.2565], ["O", 0.0093, 0.9622, 0.8727], ["O", 0.0505, 0.7128, 0.9086], ["Ta", 0.7982, 0.2793, 0.7642], ["O", 0.7626, 0.8883, 0.7416], ["O", 0.6858, 0.9414, 0.6824], ["O", 0.1738, 0.9932, 0.9177], ["O", 0.3392, 0.1528, 0.9641], ["O", 0.1891, 0.7076, 0.739], ["O", 0.9633, 0.9719, 0.6355], ["O", 0.2829, 0.5521, 0.8615], ["O", 0.1906, 0.8463, 0.9612], ["Ta", 0.4743, 0.611, 0.8677], ["O", 0.4792, 0.8858, 0.736], ["O", 0.6487, 0.4622, 0.9072], ["Ta", 0.9925, 0.1473, 0.9421], ["O", 0.0499, 0.7571, 0.8502], ["O", 0.196, 0.8409, 0.636], ["O", 0.3616, 0.4525, 0.814], ["O", 0.5032, 0.011, 0.6346], ["Ta", 0.8236, 0.8088, 0.7697], ["O", 0.1187, 0.2241, 0.9056], ["O", 0.1329, 0.3336, 0.7208], ["Ta", 0.8397, 0.0102, 0.6557], ["O", 0.2149, 0.7708, 0.7988], ["O", 0.7293, 0.1355, 0.7947], ["O", 0.6875, 0.8088, 0.6374], ["Ta", 0.3323, 0.8193, 0.7628], ["O", 0.5837, 0.0062, 0.9013], ["O", 0.1905, 0.5423, 0.6905], ["Ta", 0.1588, 0.6787, 0.9369], ["O", 0.6107, 0.6509, 0.7792], ["Ta", 0.4971, 0.0604, 0.8755], ["Ta", 0.1038, 0.8346, 0.8149], ["Ta", 0.1154, 0.8773, 0.8855], ["O", 0.3242, 0.8505, 0.9172], ["O", 0.8184, 0.6533, 0.9613], ["O", 0.5209, 0.7214, 0.8993], ["Ta", 0.9517, 0.1031, 0.8733], ["O", 0.1613, 0.5236, 0.9149], ["Ta", 0.107, 0.3256, 0.6789], ["O", 0.4942, 0.8351, 0.7915], ["Ta", 0.2083, 0.076, 0.7578], ["O", 0.392, 0.2513, 0.845], ["O", 0.4853, 0.0002, 0.959], ["Ta", 0.362, 0.0055, 0.6553], ["O", 0.9343, 0.7609, 0.7968], ["O", 0.8555, 0.1679, 0.9607], ["O", 0.9883, 0.4152, 0.7607], ["Hf", 0.5105, 0.8496, 0.933], ["O", 0.017, 0.9553, 0.7582], ["O", 0.442, 0.1608, 0.907], ["O", 0.9938, 0.0054, 0.9619], ["O", 0.7591, 0.1698, 0.732], ["Ta", 0.2633, 0.245, 0.8196], ["Ta", 0.4581, 0.6339, 0.7962], ["O", 0.5375, 0.7277, 0.8338], ["O", 0.6092, 0.2548, 0.8658], ["Ta", 0.3403, 0.0306, 0.9383], ["O", 0.5694, 0.4419, 0.6773], ["O", 0.3341, 0.6974, 0.9577], ["O", 0.2602, 0.1448, 0.722], ["O", 0.0295, 0.5543, 0.9625], ["O", 0.4902, 0.5253, 0.6338], ["O", 0.6708, 0.3478, 0.9632], ["Ta", 0.4101, 0.2874, 0.6962], ["O", 0.3065, 0.6648, 0.6365], ["O", 0.8634, 0.0518, 0.9081], ["O", 0.7008, 0.6823, 0.6946], ["Ta", 0.6677, 0.4954, 0.9465], ["O", 0.9961, 0.3062, 0.8724], ["O", 0.7991, 0.031, 0.8476], ["O", 0.5035, 0.4016, 0.7293], ["O", 0.8014, 0.6572, 0.7458], ["Hf", 0.1595, 0.5071, 0.7367], ["O", 0.1157, 0.2092, 0.8421], ["O", 0.3171, 0.1263, 0.6355], ["O", 0.3732, 0.4162, 0.8878], ["Ta", 0.8685, 0.4536, 0.6635], ["O", 0.308, 0.8501, 0.6822], ["Ta", 0.1875, 0.6811, 0.6633], ["O", 0.1881, 0.0324, 0.8102], ["O", 0.638, 0.8444, 0.9602], ["O", 0.5374, 0.9923, 0.8415], ["O", 0.5145, 0.4942, 0.9618], ["O", 0.9323, 0.3408, 0.6773], ["Ta", 0.6643, 0.9707, 0.8165], ["O", 0.295, 0.963, 0.8677], ["O", 0.2827, 0.3194, 0.6784], ["O", 0.5921, 0.5283, 0.8579], ["Ta", 0.6891, 0.5313, 0.7176], ["O", 0.9772, 0.1283, 0.6823], ["O", 0.4462, 0.1438, 0.6854], ["Ta", 0.1723, 0.4058, 0.8889], ["O", 0.8126, 0.1269, 0.6333], ["O", 0.2597, 0.241, 0.7778], ["Hf", 0.6698, 0.9711, 0.7217], ["O", 0.7265, 0.3491, 0.6366], ["O", 0.3149, 0.9849, 0.7624], ["Ta", 0.5203, 0.3583, 0.8775], ["O", 0.7016, 0.3647, 0.7601], ["O", 0.1305, 0.3364, 0.6387], ["O", 0.1413, 0.3023, 0.9606], ["O", 0.7817, 0.4499, 0.7013], ["O", 0.3209, 0.6041, 0.7661], ["O", 0.0077, 0.6387, 0.678], ["Ta", 0.6497, 0.6297, 0.6548], ["O", 0.0194, 0.5348, 0.6343], ["O", 0.7951, 0.6237, 0.6367], ["O", 0.7745, 0.9001, 0.799]]}, "definitions": "The barrier for holes is the channel's valence edge less the insulator's, and that for electrons is the insulator's conduction edge less the channel's. By our own rule, the glass's valence edge passes over one filled level for every 20 anions, which in oxides usually puts it 0.2 to 0.7 eV under the highest, and with nitrogen can put it further. Its conduction edge passes over up to as many empty levels that are spread over fewer than ten atoms.", "run_times": ["r²SCAN and HSE06 on the channel's crystal (4 atoms): 11 s on 16 vCPUs (Intel Xeon).", "melt, quench and vibrations of the glass with PET-MAD, 6 runs (100 atoms): 1,590 to 1,985 s each on 4 vCPUs (AMD EPYC).", "r²SCAN relaxation of the glass in the DFT code, 6 runs (100 atoms): 165 to 435 s each on 16 vCPUs (AMD EPYC, Intel Xeon).", "levels of the glass in the DFT code, once with HSE06 and twice with dielectric-dependent PBE0, 6 runs (100 atoms): 236 to 501 s each on 16 vCPUs (AMD EPYC).", "melt and quench of the insulator on the channel with PET-MAD, 10 runs (277 atoms): 744 to 1,832 s each on 16 vCPUs (AMD EPYC, Intel Xeon).", "r²SCAN relaxation of the stack in the DFT code, 10 runs (367 atoms): 449 to 983 s each on 16 vCPUs (AMD EPYC, Intel Xeon)."]}